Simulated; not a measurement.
{"formula": "Sn2TaNbTe4", "space_group": "P-6m2", "property": "orbital make-up of the electronic states", "method": {"name": "r²SCAN+rVV10, with Löwdin's projections of the states", "program": "our DFT code", "known_error": "In our tests on 61 crystals, our DFT code and VASP agreed within 0.05 eV on a centre and 1 point on a share nine times in ten, but another choice of orbitals often changes a share by 10 to 60% of itself, and typically moves a centre by 0.1 eV, or by 0.3 for an early metal's d and 0.7 for a metal's p."}, "notes": ["Our DFT code projects the states on free atoms' orbitals, made orthogonal by Löwdin's method, and our own script averages over energy, so counts and shares are approximate.", "A shell's centre is the mean energy of the middle 80% of its filled states, over all its element's atoms, and its marks are the means around their 10% and 90% points. Its count includes its share of the bonds, so a formally empty shell has one too.", "Energies are from the Fermi level, and states are counted down to −17 eV. A shell may have gaps between its marks, so its centre is a mean and needn't be a level. Weight in a distant band can pull a mark far out, and the centre too.", "Densities of states are of both spins, and are converged to about 5%, except beside narrow peaks and in dips. Those at the Fermi level are averaged over about 0.1 eV, so beside a steep edge they take in its tail.", "The rest of the states lies in shells that aren't named, such as most elements' outer s, or in no orbital, as between the atoms. Most metals' empty p shells aren't projected on, so their neighbours' counts and shares take in part of that weight.", "These states are calculated without spin–orbit coupling, which would split Sn 5p, Ta 5d and Te 5p."], "values": {"filled_shells": {"Sn 5s": {"electrons_per_atom": 1.8, "centre_eV": -6.53, "lower_mark_eV": -8.6, "upper_mark_eV": -2.1}, "Sn 5p": {"electrons_per_atom": 2.2, "centre_eV": -2.6, "lower_mark_eV": null, "upper_mark_eV": -0.5}, "Ta 5d": {"electrons_per_atom": 4.2, "centre_eV": -2.38, "lower_mark_eV": null, "upper_mark_eV": -0.3}, "Nb 4d": {"electrons_per_atom": 4.5, "centre_eV": -2.23, "lower_mark_eV": -6.8, "upper_mark_eV": -0.3}, "Te 5s": {"electrons_per_atom": 1.7, "centre_eV": -11.64, "lower_mark_eV": -12.6, "upper_mark_eV": -8.2}, "Te 5p": {"electrons_per_atom": 4.2, "centre_eV": -3.27, "lower_mark_eV": -5.6, "upper_mark_eV": -1.2}}, "states_at_the_fermi_level_per_eV_per_atom": 0.49, "mean_states_per_eV_per_atom_in_ranges_from_the_fermi_level": {"−1.5 to 0 eV": 0.67, "−0.3 to 0 eV": 0.62, "0 to 0.3 eV": 0.26, "0 to 1.5 eV": 0.28}, "shares_at_the_fermi_level_percent": {"Ta 5d": 31, "Nb 4d": 24, "Sn 5p": 19, "Te 5p": 16, "Sn 5s": 4, "Te 5s": 1, "the rest": 4}, "states_at_the_fermi_level_per_eV_per_atom_of_its_element": {"Sn 5s": 0.085, "Sn 5p": 0.38, "Ta 5d": 1.2, "Nb 4d": 0.94, "Te 5s": 0.01, "Te 5p": 0.16}}, "structure": {"cell": {"a": 3.616, "c": 19.793}, "sites": [["Sn", "2g", 0, 0, 0.2513], ["Ta", "1c", "1/3", "2/3", 0], ["Nb", "1f", "2/3", "1/3", 0.5], ["Te", "2g", 0, 0, 0.0918], ["Te", "2g", 0, 0, 0.408]], "relaxed_in": "r²SCAN+rVV10", "starting_structure": "a calculated one from the Open Quantum Materials Database"}, "ground_state": {"method": "r²SCAN+rVV10", "program": "our DFT code", "energy_above_hull_meV_per_atom": 112, "magnetic_order": "none"}, "notes_on_the_results": {"notes": ["Part of Sn 5p lies far down, among the s bands, which pull its lower mark down to −7.6 eV, so that isn't given as a value.", "Part of Ta 5d lies far down, among the s bands, which pull its lower mark down to −7.2 eV, so that isn't given as a value.", "Within 1.5 eV of the Fermi level the density of states, per eV and atom and averaged over about 0.1 eV, is highest (1.04) at the lower end of that range. Within 1.5 eV of the Fermi level it is lowest (0.17) at +0.70 eV."]}, "run_times": {"this_property": ["Our DFT code, r²SCAN+rVV10 single point with density of states (8 atoms, 363 k-points, 1,764-point k-mesh for the density of states): 44 s on 16 vCPUs (Intel Xeon)."]}}